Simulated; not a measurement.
{"formula": "Zn4O3S", "space_group": "I-42m", "property": "spin–orbit splittings at the band edges", "method": {"name": "r²SCAN with spin–orbit coupling", "program": "dft", "known_error": "In our tests on 11 semiconductors with no atom heavier than tellurium, r²SCAN's split-off energies were typically 5% under the measured ones (in Carrier and Wei, arXiv:cond-mat/0403409), while its gaps are usually too narrow, and its spin splittings have had only one test against measurement (Sakano et al., arXiv:1205.3005)."}, "notes": ["The bands, and so the gap, were made self-consistent with spin–orbit coupling, with no atom moved.", "The remaining notes are on the crystal's structure and ground state.", "The gap of an oxide of Zn, Cd, In or tetravalent Sn in r²SCAN is often half the real one."], "values": {"r²SCAN_gap_without_the_coupling_eV": 1.33, "r²SCAN_gap_with_the_coupling_eV": 1.32, "valence_top_at": "Γ", "conduction_bottom_at": "Γ", "valence_spin_splitting_meV": 0, "valence_spin_splitting_coefficient_α_eV_Å": "under 0.05", "conduction_spin_splitting_meV": 0, "conduction_spin_splitting_coefficient_α_eV_Å": "under 0.05"}, "structure": {"cell": {"a": 4.782, "c": 9.38}, "sites": [["Zn", "8i", 0.2231, 0.2231, 0.1367], ["O", "2a", 0, 0, 0], ["O", "4d", 0, 0.5, 0.25], ["S", "2b", 0, 0, 0.5]], "relaxed_in": "r²SCAN", "starting_structure": "a calculated one from the Open Quantum Materials Database"}, "ground_state": {"method": "r²SCAN", "program": "dft", "energy_above_hull_meV_per_atom": 68, "magnetic_order": "none"}, "notes_on_the_results": {"notes": ["Without the coupling, the valence edge at Γ has three levels within 9.9 meV. With it, the second pair of levels there lies 11 meV lower than the first, and the third 12 meV lower. The closest fit to one threefold level has a split-off energy of 4.9 meV. That doesn't count as a value, since unrelated levels can fit so small an energy by chance.", "Without the coupling, the conduction edge isn't a threefold level that lies clear of the other bands, so it gets no split-off energy.", "Spins at the valence edge: the band's two branches lie within 1 meV of each other. Near Γ they have no splitting that is linear in k, or one with a coefficient under 0.05 eV Å.", "Spins at the conduction edge: the band's two branches lie within 1 meV of each other. Near Γ they have no splitting that is linear in k, or one with a coefficient under 0.05 eV Å."]}, "run_times": {"this_property": ["r²SCAN+SOC single point with band energies (8 atoms, 5×5×5 k-mesh, with a search for the band edges over many further k-points): 10 s on 16 vCPUs (AMD EPYC)."]}}